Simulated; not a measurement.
{"formula": "LaN", "space_group": "Fm-3m", "property": "relaxed structure and ground state", "method": {"name": "rev-vdW-DF2", "program": "VASP 6.6.1", "in_general": "The crystal is relaxed with density functional theory in VASP, a plane-wave PAW code, using rev-vdW-DF2, a nonlocal van der Waals functional, with spin. DFT starts from a learned potential's guess (PET-MAD or PET-OMat) where that lies near the starting structure, and from the starting structure too where the guess goes far. A few collinear magnetic orders are tried wherever a moment survives, and the relaxation keeps the starting symmetry unless such an order lowers it. All this is at 0 K, for perfectly ordered crystals, without zero-point energy, spin–orbit coupling or a Hubbard U. VASP gives the energies, forces and stresses, and our own optimiser moves the atoms and the cell, with the stress corrected for the finite cutoff."}, "values": {"volume_Å3_per_atom": 18.42, "density_g_per_cm3": 6.89, "formation_energy_eV_per_atom": -1.46, "band_gap_eV": 0.0, "magnetic_order": "none"}, "structure": {"cell": {"a": 5.282}, "sites": [["La", "4a", 0, 0, 0], ["N", "4b", 0.5, 0.5, 0.5]], "relaxed_in": "rev-vdW-DF2", "starting_structure": "a measured one from the Crystallography Open Database", "before_relaxation": {"space_group": "Fm-3m", "cell": {"a": 5.29}, "sites": [["La", "4a", 0, 0, 0], ["N", "4b", 0.5, 0.5, 0.5]]}}, "measured": ["Measured at an unlisted temperature: a = 5.290 Å (Monatshefte für Chemie 111, 1185, 1980; COD 1537959). The relaxed volume is 0.5% smaller."], "notes_on_the_results": {"notes": ["Relaxed LaN: space group Fm-3m, 2 atoms in the primitive cell, 18.42 Å³ per atom, 6.89 g/cm³", "Neighbours: La has 6 N at 2.64 Å and 12 La at 3.74 Å [LaN₆ octahedron]. N has 6 La at 2.64 Å.", "Formation energy: −1.460 eV per atom, from double hcp La (space group P6_3/mmc) and N₂ molecules.", "Magnetism: no moments. No lower state came from starting with parallel spins.", "Band gap (rev-vdW-DF2): none, as the valence and conduction bands overlap, by at least 0.09 eV. The density of states at the Fermi level, averaged over about 0.1 eV, is 0.07 per eV per atom."]}, "run_times": {"this_calculation": ["VASP, rev-vdW-DF2 single point, 3 runs (2 atoms, light settings): from 16 s (5×5×5 k-mesh, spin-polarised) to 19 s (10×10×10 k-mesh, spin-polarised) on 16 vCPUs, summing to 51 s.", "The learned potential PET-OMat, finite-difference Hessian to precondition DFT's relaxation, 3 runs (2 atoms): 7 to 10 s each on 4 vCPUs (Intel Xeon), summing to 26 s.", "VASP, rev-vdW-DF2 relaxation, 3 runs (2 atoms, 3 steps): from 33 s (7×7×7 k-mesh) to 54 s (11×11×11 k-mesh) on 16 vCPUs (AMD EPYC), summing to 2.3 min.", "VASP, rev-vdW-DF2 single point with band energies (2 atoms, 11×11×11 k-mesh, bands at 469 k-points): 61 s on 16 vCPUs (AMD EPYC).", "Together these used 68 vCPU-minutes."]}}